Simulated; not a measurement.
{"material": "amorphous La₅₈Si₂₄Hf₁₈ oxide", "family": "amorphous high-κ oxides", "design": {"base": "La", "second": "Hf", "second_percent": 18, "third": "Si", "third_percent": 24, "fourth": null, "fourth_percent": 0, "nitrogen": 0}, "nominal_atomic_percent": {"Hf": 6.64, "La": 21.4, "O": 63.1, "Si": 8.86}, "method": "One cell of this glass, which learned potentials quenched from the melt and DFT then relaxed. One cell's values scatter about the glass's. Springs kept the hot anions from pairing. So fast a quench leaves more disorder than a real glass has, and the composition may really crystallise or unmix. VASP then calculated the cells in r²SCAN+rVV10 at one k-point, without spin. A cell counts as relaxed if no force is over 0.15 eV/Å. A learned potential proposes how the ions follow a strain or a field, and directions in which it slides are pinned. That can leave one cell's modulus a fifth too high. The moduli are Voigt's averages, an upper bound. Neighbours are counted within 1.32 times the cation's usual distance to its three nearest anions, and their means are over the cations. The mean bond length averages each kind of bond's median. The formation energy is from the elements' crystals and molecules, whose runs had their own cutoff and k-meshes, with no correction. The electrons' responses are plain r²SCAN's. The spectrum is of independent electrons on a finer mesh, with the empty bands raised by HSE06's shift. Tauc's line is fitted where α is 30,000 to 200,000 per cm, and no gap is given where it ends well below the cells' lowest transitions. The index is at 633 nm, from ε∞ in a finite field, with that spectrum's dispersion.", "check_against_measurements": {"summary": "Against measurements on dense films and bulk glasses of oxides and oxynitrides, this method's mean error, and its root-mean-square error in a change, were: density 1% low and 5% (45 cases); Young's modulus 18% low and 21% (29 cases); index 1% high and 3% (34 cases); dielectric constant κ 3% low and 37% (76 cases); Tauc gap 13% low and 23% (31 cases, and 1 with no value). Over amorphous materials of all sorts, they were 1% high and 2% for 50 bond lengths, and 1% high and 13% for 53 coordination numbers. No formation energy or thermal conductivity was compared.", "properties": {"density": {"bar": "met", "least_change_taken_as_resolved": "12%"}, "Young's modulus": {"bar": "missed, with an error in a change of 21% (23% among films), against a bar of 11% and 64% for predicting no change", "least_change_taken_as_resolved": "26%"}, "refractive index": {"bar": "missed, with an error in a change of 4.1% among films, against a bar of 3.5% and 19% for predicting no change", "least_change_taken_as_resolved": "7%"}, "dielectric constant κ": {"bar": "missed, with an error in a change of 37% (45% among films), against a bar of 15% and 90% for predicting no change", "least_change_taken_as_resolved": "57%"}, "Tauc gap": {"bar": "missed, with an error in a change of 23%, against a bar of 9% and 39% for predicting no change", "least_change_taken_as_resolved": "26%"}, "mean bond length": {"bar": "missed, with an error in a change of 2.7% among films, against a bar of 2% and 22% for predicting no change", "least_change_taken_as_resolved": "4%"}, "mean coordination number": {"bar": "missed, with an error in a change of 13% (15% among films), against a bar of 10% and 69% for predicting no change", "least_change_taken_as_resolved": "17%"}}}, "known_limit": "In the comparison with measurements, five of nine films with much La or Zr had a calculated κ of 1.6 to 1.8 times the measured one, though two of LaLuO₃ had a third too little. So a rise in κ that comes from adding either may not be real.", "atoms_in_the_cell": {"Hf": 7, "La": 22, "O": 65, "Si": 9}, "density_g_per_cm3": 5.977, "youngs_modulus_gpa": 82.299, "mean_coordination": 6.0, "mean_bond_length_angstrom": 2.278, "formation_energy_ev_per_atom": -3.6, "static_dielectric_constant": 19.871, "refractive_index": 1.936, "tauc_gap_ev": 5.488, "bulk_modulus_gpa": 80.207, "shear_modulus_gpa": 30.963, "electronic_dielectric_constant": 3.654, "hse06_gap_between_levels_at_gamma_ev": 5.066, "failures": [], "structure_from_the_learned_potential": {"cubic_cell_side_angstrom": 11.606, "positions_angstrom": {"Hf": [[9.421, 6.361, 10.726], [0.514, 2.576, 0.679], [11.548, 5.885, 2.43], [5.478, 4.168, 8.188], [9.246, 6.086, 4.778], [9.37, 0.969, 1.744], [5.205, 6.256, 5.7]], "La": [[8.702, 9.396, 0.298], [6.517, 6.883, 2.122], [11.108, 9.304, 4.406], [2.853, 2.221, 9.873], [3.15, 7.855, 3.413], [2.401, 6.508, 10.537], [10.64, 7.787, 7.99], [6.468, 7.874, 9.179], [11.383, 2.503, 4.144], [2.484, 8.945, 7.262], [2.203, 11.53, 1.745], [8.431, 4.063, 1.268], [0.058, 10.756, 10.115], [6.913, 3.185, 4.693], [5.294, 0.14, 3.938], [8.894, 1.831, 10.063], [5.979, 0.219, 7.816], [3.134, 3.946, 2.761], [3.303, 2.408, 6.029], [5.884, 0.587, 0.155], [1.064, 5.678, 5.81], [8.95, 4.605, 7.907]], "O": [[4.78, 2.734, 11.41], [9.583, 10.903, 3.249], [4.607, 8.434, 1.642], [0.628, 4.007, 2.124], [8.742, 4.485, 10.427], [2.396, 2.211, 1.403], [4.349, 2.531, 8.122], [10.181, 5.747, 0.919], [10.13, 2.566, 0.452], [3.66, 10.013, 11.252], [3.433, 7.105, 5.856], [8.015, 5.541, 3.229], [1.111, 1.018, 11.045], [2.196, 10.676, 9.057], [10.703, 0.744, 8.604], [4.785, 2.51, 3.877], [8.922, 2.399, 3.131], [5.006, 4.261, 6.151], [6.221, 9.538, 11.364], [7.819, 5.022, 5.863], [4.44, 0.119, 1.875], [1.043, 3.941, 10.686], [4.516, 7.604, 10.74], [8.993, 8.183, 5.678], [5.693, 6.231, 7.738], [11.437, 1.149, 2.133], [1.799, 3.659, 4.875], [7.336, 11.425, 2.35], [10.726, 2.225, 6.351], [1.212, 9.176, 2.765], [3.374, 10.143, 4.126], [7.432, 10.19, 4.767], [11.102, 5.784, 9.477], [1.242, 10.469, 5.753], [4.709, 4.841, 9.959], [4.361, 0.381, 9.787], [10.564, 8.741, 1.532], [4.578, 9.635, 8.678], [1.103, 7.181, 1.02], [10.652, 4.762, 4.09], [10.088, 8.441, 10.244], [4.855, 5.985, 3.691], [1.681, 4.867, 8.336], [1.411, 7.935, 8.967], [1.71, 6.092, 3.523], [7.24, 0.381, 9.635], [3.686, 11.605, 6.15], [3.533, 5.025, 0.626], [11.028, 3.294, 8.677], [6.423, 1.292, 5.791], [8.565, 6.744, 8.76], [6.431, 7.799, 5.198], [10.67, 7.193, 3.747], [9.703, 11.493, 11.553], [2.098, 0.864, 4.198], [7.14, 3.187, 8.314], [7.76, 1.837, 0.595], [7.899, 8.836, 2.573], [0.563, 7.989, 6.196], [7.779, 7.177, 11.521], [6.148, 4.818, 0.809], [10.404, 5.869, 6.555], [1.462, 1.883, 7.758], [7.135, 9.399, 7.283], [1.096, 9.797, 0.298]], "Si": [[0.426, 4.467, 9.262], [11.456, 1.906, 7.747], [8.076, 10.282, 3.25], [4.774, 8.887, 0.101], [3.663, 10.53, 9.683], [4.863, 4.352, 11.539], [0.529, 8.704, 1.321], [2.51, 11.172, 5.073], [7.501, 8.865, 5.807]]}}, "structure_relaxed_by_dft": {"cubic_cell_side_angstrom": 11.586, "positions_angstrom": {"Hf": [[9.415, 6.357, 10.722], [0.523, 2.575, 0.673], [11.525, 5.868, 2.439], [5.482, 4.146, 8.169], [9.226, 6.097, 4.773], [9.359, 0.963, 1.741], [5.207, 6.238, 5.699]], "La": [[8.668, 9.383, 0.303], [6.487, 6.869, 2.109], [11.077, 9.296, 4.418], [2.854, 2.201, 9.864], [3.139, 7.83, 3.421], [2.38, 6.509, 10.533], [10.643, 7.76, 7.985], [6.459, 7.858, 9.169], [11.379, 2.507, 4.121], [2.492, 8.938, 7.232], [2.192, 11.501, 1.735], [8.417, 4.054, 1.271], [0.056, 10.72, 10.09], [6.923, 3.181, 4.669], [5.277, 0.149, 3.918], [8.893, 1.839, 10.047], [6.009, 0.223, 7.798], [3.145, 3.936, 2.751], [3.304, 2.402, 6.033], [5.886, 0.582, 0.153], [1.075, 5.668, 5.803], [8.922, 4.62, 7.9]], "O": [[4.76, 2.721, 11.402], [9.571, 10.877, 3.249], [4.583, 8.419, 1.649], [0.63, 3.994, 2.121], [8.727, 4.482, 10.412], [2.398, 2.206, 1.385], [4.351, 2.517, 8.119], [10.173, 5.719, 0.921], [10.116, 2.56, 0.451], [3.638, 9.99, 11.226], [3.427, 7.096, 5.856], [7.997, 5.534, 3.224], [1.101, 1.006, 11.027], [2.19, 10.68, 9.028], [10.662, 0.743, 8.578], [4.8, 2.518, 3.844], [8.916, 2.4, 3.128], [4.982, 4.249, 6.147], [6.205, 9.524, 11.35], [7.774, 5.05, 5.854], [4.435, 0.101, 1.863], [1.058, 3.92, 10.648], [4.509, 7.575, 10.727], [8.981, 8.19, 5.664], [5.695, 6.213, 7.737], [11.426, 1.144, 2.129], [1.808, 3.654, 4.876], [7.33, 11.404, 2.324], [10.716, 2.216, 6.318], [1.196, 9.177, 2.765], [3.365, 10.111, 4.132], [7.406, 10.193, 4.762], [11.088, 5.774, 9.482], [1.226, 10.47, 5.75], [4.7, 4.823, 9.931], [4.38, 0.373, 9.77], [10.529, 8.695, 1.515], [4.561, 9.597, 8.649], [1.108, 7.164, 1.027], [10.619, 4.758, 4.069], [10.059, 8.437, 10.221], [4.848, 5.972, 3.69], [1.665, 4.869, 8.281], [1.399, 7.941, 8.95], [1.709, 6.075, 3.513], [7.25, 0.363, 9.639], [3.685, 0.004, 6.147], [3.518, 5.025, 0.622], [10.99, 3.295, 8.652], [6.41, 1.288, 5.773], [8.552, 6.731, 8.758], [6.409, 7.8, 5.203], [10.66, 7.187, 3.752], [9.691, 11.464, 11.55], [2.104, 0.869, 4.182], [7.143, 3.153, 8.293], [7.753, 1.844, 0.601], [7.873, 8.814, 2.577], [0.567, 7.985, 6.184], [7.761, 7.16, 11.508], [6.136, 4.807, 0.807], [10.383, 5.852, 6.539], [1.458, 1.89, 7.753], [7.126, 9.404, 7.283], [1.094, 9.771, 0.291]], "Si": [[0.428, 4.457, 9.23], [11.429, 1.905, 7.726], [8.056, 10.264, 3.245], [4.756, 8.869, 0.105], [3.657, 10.511, 9.654], [4.848, 4.343, 11.513], [0.52, 8.686, 1.323], [2.505, 11.157, 5.068], [7.482, 8.869, 5.803]]}}, "run_times": ["melt and quench on the learned potential PET-MAD-S 1.6 (with VASP's single points, to correct its pressure), 6 runs (100 to 103 atoms): 6,574 to 8,392 s each on 4 vCPUs (AMD EPYC).", "r²SCAN+rVV10 relaxation in VASP, 6 runs (100 to 103 atoms): 349 to 3,306 s each on 16 vCPUs (AMD EPYC, Intel Xeon).", "r²SCAN response to a field in VASP, 4 runs (100 to 103 atoms): 1,968 to 4,030 s each on 16 vCPUs (AMD EPYC, Intel Xeon).", "r²SCAN+rVV10 force constants in VASP, 4 runs (100 to 103 atoms): 858 to 2,227 s each on 16 vCPUs (AMD EPYC, Intel Xeon).", "r²SCAN+rVV10 elastic constants in VASP, 6 runs (100 to 103 atoms): 1,365 to 3,761 s each on 16 vCPUs (AMD EPYC).", "HSE06 levels in VASP, 4 runs (100 to 103 atoms): 308 to 550 s each on 16 vCPUs (AMD EPYC, Intel Xeon).", "r²SCAN optical spectrum in VASP, 4 runs (100 to 103 atoms): 916 to 1,964 s each on 16 vCPUs (AMD EPYC, Intel Xeon)."]}